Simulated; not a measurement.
{"formula": "Rb3Sr2US6", "space_group": "C2/m", "property": "electric field gradients and quadrupole couplings", "method": {"name": "r²SCAN+rVV10", "program": "dft", "known_error": "In our tests on 74 crystals, none a known magnet or with a U, 83 quadrupole couplings lay typically 10% from the measured ones, but small ones can be far off, and in four salts with nearly degenerate d orbitals Fe's Mössbauer splittings were mostly 1.6 to 3 times too large."}, "notes": ["The gradients are for atoms at rest. Vzz is the tensor's principal value of largest size. A coupling is the size of eQVzz/h, for the isotope's tabulated quadrupole moment Q (Stone, IAEA, INDC(NDS)-0833, 2021). A site's number counts its element's sites in the structure's order.", "Spin–orbit coupling is left out, which can move the gradients at and beside U. In our tests it moved some heavy elements' by next to nothing, and Bi's in Bi₂Se₃ by over half.", "The gradients are those of the magnetic state, whose order, uneven filling of the orbitals or slight distortion can give a site a gradient or an asymmetry that the structure's symmetry forbids. Where it makes a site's atoms differ, the largest is given. An NQR line leaves out the hyperfine field of that order, which would split it.", "The remaining notes are on the crystal's structure and ground state.", "A partly filled 5f shell has several states in r²SCAN, and a calculation can end in one that is up to 0.1 eV per atom above the lowest, with another gap and another ranking of the magnetic orders.", "The ground state's moments on uranium are the spins alone, without the orbital moments that spin–orbit coupling brings. The real moments on uranium, and their order, may be quite different, or they may vanish.", "r²SCAN puts the filled 5f levels of uranium too high and the empty ones too low, so the real gap may be much wider than r²SCAN's.", "With spin–orbit coupling a gap in r²SCAN+rVV10 is usually too narrow, so it needn't be nearer the real one than the gap without.", "r²SCAN+rVV10 can choose the wrong magnetic order, or give one to a crystal that really has none."], "caution": "The crystal's structure or ground state is in some doubt; see the notes after the results.", "structure": {"cell": {"a": 7.342, "b": 12.692, "c": 7.947, "beta": 107.93}, "sites": [["Rb", "2a", 0, 0, 0], ["Rb", "4g", 0, 0.326, 0], ["Sr", "4h", 0, 0.166, 0.5], ["U", "2d", 0, 0.5, 0.5], ["S", "4i", 0.2692, 0, 0.7002], ["S", "8j", 0.2157, 0.3502, 0.698]], "relaxed_in": "r²SCAN+rVV10", "starting_structure": "a calculated one from the Alexandria database"}, "values": {"sites": {"Rb1": {"Vzz_1e21_V_per_m2": -7.03, "asymmetry": 0.25, "Vzz_axis": "at 36° to its shortest bond (to S)", "isotope": "87Rb", "quadrupole_coupling_size_MHz": 22.7, "highest_NQR_line_MHz": 11.5}, "Rb2": {"Vzz_1e21_V_per_m2": -5.51, "asymmetry": 0.09, "Vzz_axis": "at 33° to its shortest bond (to S)", "isotope": "87Rb", "quadrupole_coupling_size_MHz": 17.8, "highest_NQR_line_MHz": 8.9}, "Sr": {"Vzz_1e21_V_per_m2": 3.36, "asymmetry": 0.1, "isotope": "87Sr", "quadrupole_coupling_size_MHz": 24.8, "highest_NQR_line_MHz": 4.13}, "U": {"Vzz_1e21_V_per_m2": null}, "S1": {"Vzz_1e21_V_per_m2": 1.39, "asymmetry": 0.24, "isotope": "33S", "quadrupole_coupling_size_MHz": 2.33, "highest_NQR_line_MHz": 1.18}, "S2": {"Vzz_1e21_V_per_m2": 1.42, "asymmetry": 0.27, "isotope": "33S", "quadrupole_coupling_size_MHz": 2.37, "highest_NQR_line_MHz": 1.2}}}, "ground_state": {"method": "r²SCAN+rVV10", "program": "dft", "energy_above_hull_meV_per_atom": 0, "magnetic_order": "ferromagnetic", "kind_of_order_is_decided_in_this_method": false}, "notes_on_the_results": {"notes": ["In 10²¹ V/m², Vzz comes out as +4.64 (asymmetry 0.04) at U. That isn't given as a value, since the f shell may be partly filled, and this calculation can't be relied on for which of its orbitals are filled.", "The remaining notes are on the crystal's structure and ground state.", "The magnetic order is undecided, since the lowest states are too close to rank with confidence. The spins lie 7.3 Å or more apart and hardly couple, so they would be paramagnetic at all but the lowest temperatures."]}, "run_times": {"this_property": ["r²SCAN+rVV10 single point with electric field gradients (12 atoms, 144 k-points, spin-polarised): 32 s on 16 vCPUs (AMD EPYC)."]}}